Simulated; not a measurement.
{"formula": "CuI", "space_group": "P6_3mc", "property": "surface energy and band edges", "of": {"face": "(2 1 -3 0)", "termination": "CuI, with CuI at 0.46 Å beneath it as cut"}, "method": {"name": "r²SCAN+rVV10 on a slab", "program": "dft"}, "notes": ["The cut breaks 7.7 Cu–I (2.59 Å) bonds per nm², for the two new faces together.", "The slab is bare and stoichiometric. A learned potential (PET-OMat) chose its cut and starting positions, from which r²SCAN+rVV10 relaxed it.", "The values leave out spin–orbit coupling.", "The remaining notes are on the crystal's structure and ground state.", "r²SCAN binds monovalent Cu in halides too weakly against divalent Cu and the metal, by 0.3 to 0.5 eV for each Cu atom in our tests against measurement. So it makes the real CuCl, CuBr and CuI unstable, and halides with less Cu too stable.", "r²SCAN+rVV10 puts Cu's and Ag's filled d levels too high, so such a compound's gap is typically 1 to 2 eV too narrow, and can close.", "With spin–orbit coupling a gap in r²SCAN+rVV10 is usually too narrow, so it needn't be nearer the real one than the gap without."], "caution": "Some of these results are doubtful; see the notes after them.", "structure": {"cell": {"a": 4.212, "c": 6.958}, "sites": [["Cu", "2b", "1/3", "2/3", 0], ["I", "2b", "1/3", "2/3", 0.3711]], "relaxed_in": "r²SCAN+rVV10", "starting_structure": "a calculated one from the Materials Project", "slab": {"atoms": 32, "thickness_A": 11.0, "surface_cell": {"a": 6.96, "b": 11.14, "gamma": 90.0}}}, "values": {"surface_energy_J_per_m2": null, "ionisation_energy_eV": null, "electron_affinity_eV": null}, "ground_state": {"method": "r²SCAN+rVV10", "program": "dft", "energy_above_hull_meV_per_atom": 28, "magnetic_order": "none"}, "notes_on_the_results": {"notes": ["More than 3.5 Å below the face, neighbouring atoms move 0.5 Å against each other as the slab relaxes, so it may no longer be a piece of this crystal. So its figures are unreliable, and none is given as a value.", "The remaining notes are on the crystal's structure and ground state.", "Another structure of this formula, one from the Materials Project in space group P3m1, lies 14 meV per atom below the crystal."], "on_the_method": {"known_error": "None applies, since it gives no value."}}, "run_times": {"this_property": ["The learned potential PET-OMat, first guess at the structure, which DFT may not use (4 atoms): 15 s on 4 vCPUs (AMD EPYC).", "The learned potential PET-OMat, screening and relaxations of candidate slabs, 4 runs (at most 128 atoms): from 24 s (1 face) to 3.5 min (12 faces) on 16 vCPUs (AMD EPYC), summing to 6.8 min.", "r²SCAN+rVV10 relaxation in a fixed cell, 7 runs (cell with vacuum): from 14 s (16 atoms, 12 k-points, 5 steps) to 57 s (48 atoms, 6 k-points, 6 steps) on 16 vCPUs (AMD EPYC), summing to 3.7 min.", "r²SCAN+rVV10 single point, 12 runs: from 8 s (4 atoms, 108 k-points) to 1.8 min (4 atoms, 1,911 k-points) on 4 vCPUs (AMD EPYC), summing to 6.1 min.", "r²SCAN+rVV10 single point, 9 runs: from 19 s (40 atoms, 9 k-points, cell with vacuum) to 3.9 min (56 atoms, 52 k-points, cell with vacuum) on 16 vCPUs (AMD EPYC), summing to 9.9 min.", "r²SCAN+rVV10 single point with band energies, 3 runs (cell with vacuum): from 45 s (24 atoms, 15 k-points, bands at 26 k-points) to 93 s (48 atoms, 6 k-points, bands at 14 k-points) on 16 vCPUs (AMD EPYC), summing to 3.2 min.", "r²SCAN+rVV10 single point with band energies, 2 runs (4 atoms, bands at 1 k-point): 4 s (75 k-points) and 6 s (144 k-points) on 4 vCPUs (AMD EPYC).", "HSE06 single point (4 atoms, 144 k-points): 13 s on 16 vCPUs (AMD EPYC).", "HSE06 single point, 3 runs (cell with vacuum): from 28 s (16 atoms, 6 k-points) to 91 s (32 atoms, 4 k-points) on 16 vCPUs (AMD EPYC), summing to 2.8 min.", "Together these used 7.5 vCPU-hours.", "These runs were for 6 cuts of its faces together."]}}